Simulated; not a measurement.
{"material": "C2/m Nb₂Se(001) on P6₃/mmc Tm(0001)", "family": "joints between two conductors", "design": {"substrate": "Tm", "film": "Nb2Se", "fit": 1}, "method": "One abrupt interface between two stoichiometric slabs in vacuum, at 0 K, with the film strained to the substrate. Indices are on the axes of each space group's standard setting. Each crystal was relaxed beforehand in r²SCAN+rVV10 in VASP. The learned potential PET-MAD ranked its faces and endings, and with D3 chose the arrangement, and but for magnetic metals and some other magnets set the film's thinning and inner displacements and each slab's far face, which DFT holds as they are. r²SCAN+rVV10 in our DFT code (PAW, 480 eV, dipole correction) relaxed up to 6 Å on each side of the interface, and the same atoms of each slab alone, for up to three pairs of endings. The values are those of the pair with the highest work of separation less the cost of its two cuts, which is the potential's less what the bare slabs gain in DFT.", "check_against_measurements": {"summary": "The works were compared with published values for 30 pairs. The 6 pairs of solid elements, whose values rest on estimated surface energies, were 0.27 J/m² off (root mean square), but the 24 of a metal on a carbide, nitride or boride, mostly measured as liquid drops and then raised by 28% (the median by which the solid metals' calculated surface energies exceed their liquids' measured surface tensions), were 1.3 J/m² too high on average, and their differences hardly beat predicting none (1.15 against 1.26 J/m²). The work functions of 41 faces, nearly all of elements, were 0.31 eV off, and 0.11 eV too low on average. Works between other compounds, and the distance, are unchecked. About a fifth of the library was added after this comparison: most of its magnets, ordered alloys and semimetals, every crystal of over 24 atoms, and those with Pr, Nd or a noble gas.", "properties": {"work of separation": {"bar": "missed, with an error in a change of 1.18 J/m², against a bar of 0.45 and 1.44 for predicting no change", "least_change_taken_as_resolved": "1.45 J/m²"}, "contact potential": {"bar": "missed, with an error in a change of 0.41 eV, against a bar of 0.30 and 0.82 for predicting no change", "least_change_taken_as_resolved": "0.45 eV"}}}, "known_limit": "Where our DFT code holds a lanthanide's 4f shell in the core, it uses pslibrary's PAW files with an added f projector. That projector was set by agreement with VASP, so a repeat in VASP isn't wholly independent.", "warnings": ["The 4f electrons of Tm are held in the core, as for a trivalent atom, by pslibrary's PAW files with an added f projector that was set by agreement with VASP.", "Nothing tests how far the two crystals would react in time, or whether this interface could be grown. Other faces, endings or oxygen contents can give very different values."], "caution": "Some of these results are doubtful; see the notes after them.", "substrate": {"formula": "Tm", "space_group": "P6_3/mmc", "lattice_lengths_A": [3.548, 3.548, 5.491], "face": "(0001)", "cells_in_the_ending": 1, "outer_planes_before_relaxing": "Tm, Tm at 2.7 Å", "bare_work_function_eV": 3.42}, "film": {"formula": "Nb2Se", "space_group": "C2/m", "lattice_lengths_A": [13.995, 3.426, 9.312], "face": "(001)", "cells_in_the_ending": 1, "outer_planes_before_relaxing": "NbSe, Se at 0.6 Å, Nb₂ at 2.3 Å, Nb at 2.6 Å", "on_the_relaxed_bare_face": "each element's outermost atom lies at a depth of 0.0 Å for Se and 0.3 Å for Nb", "note": "The lattice lengths are the unstrained crystal's, and the bare levels the strained film's.", "bare_work_function_eV": 3.69}, "fit": "3 cells of Nb₂Se(001) on 7 of Tm(0001), with [010] along [11-20], in 76.3 Å² and 107 atoms; the film is strained by +3.5% and +2.5% in the plane and −2.5% along its normal", "values": {"work_of_separation_J_per_m2": 2.34, "shortest_distance_across_A": 2.8, "contact_potential_eV": 0.27}, "standard_errors": {}, "definitions": {"work_of_separation_J_per_m2": "The energy to part the interface into two relaxed slabs, with the film still strained.", "shortest_distance_across_A": "The shortest distance between an atom of the substrate and one of the film.", "contact_potential_eV": "The film's work function less the substrate's, on the bare faces that join."}, "search": ["the learned potential PET-MAD, with D3's dispersion, relaxed 32 placings, and has a work of separation of 2.34 J/m² for this one", "Tm ends, before relaxing and in one cell of its face, in Tm, Tm at 2.7 Å", "Nb₂Se ends, before relaxing and in one cell of its face, in NbSe, Se at 0.6 Å, Nb₂ at 2.3 Å, Nb at 2.6 Å", "the potential has no spin, and was given Y in place of Tm"], "other_endings": [], "bonding": "shortest distance across 2.80 Å (Se–Tm, the film's atom first); contacts within 1.17 times their covalent radii and 0.7 Å of both atoms' shortest: Se–Tm 21.0 per nm² at 2.80–3.43 Å, Nb–Tm 10.5 per nm² at 3.03–3.53 Å", "structure": {"cell_A": [[3.548, 0.0, 0.0], [-1.774, 21.508, 0.0], [0.0, 0.0, 43.2]], "symbols": "Tm Tm Tm Tm Tm Tm Tm Tm Tm Tm Tm Tm Tm Tm Tm Tm Tm Tm Tm Tm Tm Tm Tm Tm Tm Tm Tm Tm Tm Tm Tm Tm Tm Tm Tm Nb Se Se Nb Nb Nb Nb Nb Nb Se Se Nb Nb Se Se Nb Nb Nb Nb Nb Nb Se Se Nb Nb Se Se Nb Nb Nb Nb Nb Nb Se Se Nb Nb Se Se Nb Nb Nb Nb Nb Nb Se Se Nb Nb Se Se Nb Nb Nb Nb Nb Nb Se Se Nb Nb Se Se Nb Nb Nb Nb Nb Nb Se Se Nb", "substrate_atoms": 35, "positions_from_the_learned_potential_A": [[1.77, 1.01, 6.87], [0.0, 2.05, 9.66], [1.77, 1.02, 12.56], [-0.0, 2.13, 15.5], [-0.0, 0.59, 18.62], [0.0, 4.08, 6.87], [1.77, 5.12, 9.66], [0.0, 4.1, 12.56], [1.79, 5.19, 15.38], [1.76, 3.65, 18.34], [1.77, 7.16, 6.87], [0.0, 8.19, 9.66], [1.77, 7.17, 12.56], [0.0, 8.18, 15.51], [1.78, 7.22, 18.57], [0.0, 10.23, 6.87], [1.77, 11.26, 9.66], [0.0, 10.24, 12.56], [1.77, 11.26, 15.41], [0.0, 10.24, 18.19], [1.77, 13.3, 6.87], [0.0, 14.34, 9.66], [1.77, 13.31, 12.56], [0.0, 14.19, 15.57], [1.77, 13.22, 18.68], [0.0, 16.37, 6.87], [1.77, 17.41, 9.66], [0.0, 16.39, 12.56], [1.77, 17.32, 15.33], [-0.0, 16.16, 18.14], [1.77, 19.45, 6.87], [0.0, 20.48, 9.66], [1.77, 19.46, 12.56], [-0.01, 20.55, 15.62], [1.77, 18.97, 18.21], [1.77, 2.98, 36.08], [-0.01, 4.97, 36.33], [-0.01, 0.98, 35.9], [1.76, 5.8, 34.37], [-0.01, 3.3, 34.09], [1.77, 0.95, 33.9], [-0.0, 5.71, 32.09], [1.77, 3.42, 31.9], [-0.0, 0.89, 31.66], [1.77, 5.67, 30.13], [1.77, 1.69, 29.75], [-0.0, 3.69, 29.63], [1.77, 2.56, 27.28], [-0.0, 4.56, 27.17], [-0.0, 0.58, 26.79], [1.77, 5.36, 25.26], [-0.0, 2.83, 25.01], [1.77, 0.54, 24.84], [-0.0, 5.32, 23.0], [1.77, 2.98, 22.91], [-0.01, 0.49, 22.57], [1.77, 5.35, 20.9], [1.77, 1.39, 20.67], [-0.0, 3.35, 20.84], [1.77, 17.32, 36.08], [-0.01, 19.3, 36.33], [-0.01, 15.32, 35.9], [1.76, 20.14, 34.37], [-0.01, 17.64, 34.09], [1.77, 15.29, 33.9], [-0.0, 20.05, 32.09], [1.77, 17.76, 31.9], [-0.0, 15.23, 31.66], [1.77, 20.01, 30.13], [1.77, 16.03, 29.75], [-0.0, 18.02, 29.63], [1.77, 16.9, 27.28], [-0.0, 18.89, 27.17], [-0.0, 14.91, 26.79], [1.77, 19.7, 25.26], [-0.0, 17.17, 25.01], [1.77, 14.87, 24.83], [-0.01, 19.62, 22.97], [1.77, 17.28, 22.88], [-0.01, 14.79, 22.55], [1.77, 19.81, 20.91], [1.77, 15.71, 20.53], [-0.01, 17.77, 20.8], [-0.01, 10.15, 36.08], [1.77, 12.14, 36.33], [1.77, 8.15, 35.9], [-0.01, 12.97, 34.37], [1.77, 10.47, 34.09], [-0.01, 8.12, 33.9], [1.77, 12.88, 32.09], [-0.0, 10.59, 31.9], [1.77, 8.06, 31.66], [-0.0, 12.84, 30.13], [-0.0, 8.86, 29.75], [1.77, 10.86, 29.63], [-0.0, 9.73, 27.28], [1.77, 11.72, 27.17], [1.77, 7.74, 26.79], [-0.0, 12.53, 25.26], [1.77, 10.0, 25.01], [-0.0, 7.73, 24.83], [1.77, 12.48, 22.96], [-0.0, 10.13, 22.84], [1.77, 7.61, 22.55], [-0.0, 12.38, 20.91], [-0.0, 8.39, 20.56], [1.77, 10.35, 20.73]], "relaxed_positions_A": [[1.77, 1.01, 6.87], [0.0, 2.05, 9.66], [1.77, 1.02, 12.56], [-0.0, 2.11, 15.36], [-0.0, 0.59, 18.34], [0.0, 4.08, 6.87], [1.77, 5.12, 9.66], [0.0, 4.1, 12.56], [1.78, 5.16, 15.23], [1.77, 3.66, 18.12], [1.77, 7.16, 6.87], [0.0, 8.19, 9.66], [1.77, 7.17, 12.56], [0.0, 8.15, 15.37], [1.77, 7.28, 18.34], [0.0, 10.23, 6.87], [1.77, 11.26, 9.66], [0.0, 10.24, 12.56], [1.77, 11.22, 15.24], [-0.0, 10.24, 17.95], [1.77, 13.3, 6.87], [0.0, 14.34, 9.66], [1.77, 13.31, 12.56], [-0.0, 14.15, 15.48], [1.77, 13.26, 18.48], [0.0, 16.37, 6.87], [1.77, 17.41, 9.66], [0.0, 16.39, 12.56], [1.77, 17.3, 15.22], [-0.0, 16.19, 18.0], [1.77, 19.45, 6.87], [0.0, 20.48, 9.66], [1.77, 19.46, 12.56], [-0.0, 20.55, 15.48], [1.77, 18.95, 17.96], [1.77, 3.02, 35.82], [-0.01, 5.01, 36.07], [-0.01, 1.02, 35.64], [1.76, 5.84, 34.11], [-0.01, 3.34, 33.83], [1.77, 0.99, 33.64], [-0.0, 5.75, 31.83], [1.77, 3.46, 31.64], [-0.01, 0.93, 31.4], [1.77, 5.71, 29.87], [1.77, 1.73, 29.49], [-0.0, 3.73, 29.37], [1.77, 2.6, 27.02], [-0.0, 4.59, 26.91], [-0.0, 0.61, 26.53], [1.77, 5.4, 25.0], [-0.0, 2.87, 24.75], [1.77, 0.57, 24.57], [-0.0, 5.34, 22.73], [1.77, 3.0, 22.65], [-0.0, 0.5, 22.34], [1.77, 5.39, 20.64], [1.77, 1.38, 20.37], [-0.0, 3.37, 20.56], [1.77, 17.36, 35.82], [-0.01, 19.34, 36.07], [-0.01, 15.36, 35.64], [1.76, 20.18, 34.11], [-0.01, 17.68, 33.83], [1.77, 15.33, 33.64], [-0.0, 20.08, 31.83], [1.77, 17.8, 31.64], [-0.01, 15.27, 31.4], [1.77, 20.05, 29.87], [1.77, 16.07, 29.49], [-0.0, 18.06, 29.37], [1.77, 16.94, 27.02], [-0.0, 18.93, 26.91], [-0.0, 14.95, 26.53], [1.77, 19.74, 25.0], [-0.0, 17.21, 24.75], [1.77, 14.9, 24.56], [-0.0, 19.66, 22.67], [1.77, 17.31, 22.64], [-0.0, 14.81, 22.32], [1.77, 19.89, 20.6], [1.77, 15.75, 20.31], [-0.0, 17.83, 20.57], [-0.01, 10.19, 35.82], [1.77, 12.17, 36.07], [1.77, 8.19, 35.64], [-0.01, 13.01, 34.11], [1.76, 10.51, 33.83], [-0.01, 8.16, 33.64], [1.77, 12.92, 31.83], [-0.0, 10.63, 31.64], [1.77, 8.1, 31.4], [-0.0, 12.88, 29.87], [-0.01, 8.9, 29.49], [1.77, 10.89, 29.37], [-0.0, 9.77, 27.02], [1.77, 11.76, 26.91], [1.77, 7.78, 26.53], [-0.0, 12.57, 25.0], [1.77, 10.04, 24.75], [-0.0, 7.75, 24.56], [1.77, 12.51, 22.7], [-0.0, 10.14, 22.61], [1.77, 7.63, 22.33], [-0.0, 12.39, 20.64], [-0.0, 8.39, 20.3], [1.77, 10.35, 20.48]], "largest_force_eV_per_A": 0.034}, "notes_on_the_results": {"warnings": ["The joined cell has rearranged, moving an atom of Tm in Tm by 1.8 Å, and another search could end elsewhere."]}, "run_times": ["structure search with the learned potential PET-MAD and D3 (107 atoms): 141 s on 16 vCPUs (AMD EPYC).", "r²SCAN+rVV10 relaxation of a slab in our DFT code, 3 runs (35 to 107 atoms): 86 to 1,251 s each on 16 vCPUs (AMD EPYC, Intel Xeon).", "r²SCAN+rVV10 single point of a slab in our DFT code, 3 runs (35 to 107 atoms): 45 to 472 s each on 16 vCPUs (AMD EPYC)."]}